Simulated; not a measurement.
{"molecule": "Et2O", "what": "The cross section and rate for the ionisation of diethyl ether by electrons, with its polarisability, in the gas", "formula": "C4H10O", "smiles": "CCOCC", "about": "Each species is calculated as one molecule in vacuum, in its lowest form found. Molecules are chosen to fill series, and some have never been made.", "series": ["The ions of ethers, in the gas"], "method": {"structure": "The lowest form found of the neutral, a singlet, from starts that the learned potential OrbMol-v2 proposed. It was relaxed in ωB97X-D3(BJ), in PySCF.", "cross_section": "The binary-encounter-Bethe (BEB) model of Kim and Rudd (Phys. Rev. A 50, 3954), a formula with no fitted constant, on the binding and kinetic energies of Hartree–Fock orbitals from PySCF 2.15.1. Those are in def2-TZVP. The level with the largest share (98%) of the orbital that ωB97X-D3(BJ)'s ion lacks is moved to ωB97M-V's vertical ionisation energy, as is any that lies above that, and the others keep Hartree–Fock's energies, which are often too deep. The rates depend strongly on those levels, so they're rougher than the peak. It's the total over all the ions that a collision gives, but leaves out excitation followed by autoionisation. Orbitals of like energies are listed together.", "on_G₀W₀'s_levels": "The same sum, on ωB97X-D3(BJ)'s orbitals in that basis, with their binding energies from PySCF's G₀W₀ (density-fitted, by analytic continuation), and with no level moved. Each estimates a band of the photoelectron spectrum, without spin–orbit coupling, though beyond about 20 eV a real band often breaks up into satellites. Levels that DFT puts deeper than 40 eV only keep DFT's energies, and are marked so. A level's make-up is Löwdin's, in the free atoms' orbitals.", "dipole_and_polarisability": "ωB97M-V without its VV10 term, in PySCF, with all electrons in x2c-TZVPPall and diffuse functions. The polarisability is the electronic part alone, from the dipole in small static fields."}, "checks_against_measurements": ["On 13 measured peak cross sections of main-group molecules (etchants, CO2 and halides of Si, Ga, Ge and Sn), BEB on Hartree–Fock's levels is off by a mean of 1.54 Å² (20.6%), and it misses the limits that were set beforehand (20% in values, 50% in their differences, and 85% of those with the right sign). Its mean signed error is -9.8%, and its largest is 3.71 Å². Its differences between related molecules are 38% off, and 10 of the 11 that are clearly not zero have the right sign. On those 13, BEB on G₀W₀'s levels is off by 22.7%, and misses the limits too. On 7 more (alcohols, oxides of nitrogen and C2H2), which are too few to judge, the two are off by 12.5% and 20.6%, or 16.1% and 19.5% with a rough value for SiMe4.", "The rates, and the cross sections away from the peak, aren't checked.", "On 240 measured photoelectron bands up to 20 eV, of 50 small closed-shell molecules with no metal (matched in order), G₀W₀ is off by a mean of 0.24 eV (1.6%) and at most 1.0 eV, which passes the limit of 3% that was set beforehand. On 58 measured first bands of closed shells, many with heavy atoms, G₀W₀ is off by a mean of 0.15 eV (1.3%) and at most 0.5 eV, which passes the limit of 3% that was set beforehand. Radicals' aren't checked.", "On 16 measured polarisabilities (of hydrides, halides, three metallocenes and OsO4), ωB97M-V is off by a mean of 0.31 Å³ (3.6%), which passes the limit of 6% that was set beforehand, as do its trends. Its mean signed error is -2.2%, and its largest is 0.93 Å³. Its differences between related molecules are 11% off, and 23 of the 23 that are clearly not zero have the right sign."], "vertical_ionisation_energy_eV": {"ωB97M-V": 9.66, "PBE0-D3(BJ)": 9.49, "r²SCAN-D4": 9.35, "B2GP-PLYP-D3(BJ)": 9.78, "CCSD(T)": 9.86}, "Hartree–Fock_orbitals_[binding_eV,kinetic_eV,electrons]": [[11.3, 50.8, 2, "moved to the ionisation energy"], [12.8, 48.0, 2], [13.1, 29.2, 2], [13.4, 40.0, 2], [14.2, 31.4, 4], [14.9, 28.9, 2], [16.2, 40.6, 2], [16.3, 25.2, 2], [18.0, 37.8, 2], [18.3, 31.6, 2], [22.6, 38.6, 4], [26.7, 39.1, 2], [28.2, 37.8, 2], [37.3, 67.0, 2], [306.0, 436.0, 8], [559.2, 794.4, 2]], "BEB_cross_section_Å²": {"10 eV": 0.0349, "12 eV": 0.254, "15 eV": 1.01, "20 eV": 3.5, "30 eV": 7.6, "50 eV": 11.3, "70 eV": 12.3, "100 eV": 12.1, "200 eV": 9.84, "500 eV": 5.85, "1000 eV": 3.56}, "its_peak": {"eV": 80, "Å²": 12.3}, "BEB_rate_coefficient_for_Maxwellian_electrons_m³_per_s": {"kT = 2 eV": {"value": 1.8e-16, "with_the_methods'_highest_and_lowest_ionisation_energies": [1.6e-16, 2e-16]}, "kT = 3 eV": {"value": 1.6e-15, "with_the_methods'_highest_and_lowest_ionisation_energies": [1.6e-15, 1.8e-15]}, "kT = 5 eV": {"value": 1.2e-14, "with_the_methods'_highest_and_lowest_ionisation_energies": [1.2e-14, 1.3e-14]}, "kT = 10 eV": {"value": 7.4e-14, "with_the_methods'_highest_and_lowest_ionisation_energies": [7.3e-14, 7.5e-14]}}, "on_G₀W₀'s_levels": {"G₀W₀_levels_[binding_eV,kinetic_eV,electrons,make-up]": [[10.0, 54.9, 2, "67% O 2p, 25% H 1s"], [11.8, 52.8, 2, "49% O 2p, 25% C 2p"], [12.6, 30.0, 2, "52% C 2p, 47% H 1s"], [12.6, 40.7, 2, "75% C 2p"], [13.5, 31.6, 4, "52% C 2p, 38% H 1s"], [14.2, 29.8, 2, "54% C 2p, 36% H 1s"], [15.0, 38.6, 2, "62% C 2p, 21% O 2p"], [15.5, 25.7, 2, "65% C 2p, 30% H 1s"], [16.8, 29.2, 2, "55% C 2p, 22% H 1s"], [16.8, 38.1, 2, "50% C 2p, 26% O 2p"], [20.2, 38.2, 2, "31% H 1s, 28% C 2p"], [20.6, 41.1, 2, "38% C 2s, 32% H 1s"], [23.6, 40.1, 2, "51% C 2s, 29% H 1s"], [24.9, 39.0, 2, "57% C 2s, 23% H 1s"], [31.7, 66.9, 2, "58% O 2s"], [280.0, 435.5, 8, "99% C 1s", "DFT's"], [522.8, 793.8, 2, "100% O 1s", "DFT's"]], "BEB_cross_section_Å²": {"12 eV": 0.199, "15 eV": 1.26, "20 eV": 4.15, "30 eV": 8.7, "50 eV": 12.6, "70 eV": 13.5, "100 eV": 13.3, "200 eV": 10.7, "500 eV": 6.31, "1000 eV": 3.83}, "its_peak": {"eV": 78, "Å²": 13.6}, "BEB_rate_coefficient_for_Maxwellian_electrons_m³_per_s": {"kT = 2 eV": 1.9e-16, "kT = 3 eV": 1.9e-15, "kT = 5 eV": 1.4e-14, "kT = 10 eV": 8.5e-14}, "agreement": "Its first level, at 10.04 eV, is 4% above ωB97M-V's vertical ionisation energy. Its peak is 10% above that on Hartree–Fock's levels, and its rate at kT = 3 eV is 15% above theirs."}, "in_ωB97M-V": {"dipole_moment_D": 1.1, "mean_polarisability_Å³": 8.86}, "atoms_in_ωB97X-D3(BJ)_Å": "C 0.000 0.000 0.000; C -1.053 0.369 1.027; O -2.311 -0.107 0.588; C -3.358 0.193 1.490; C -4.659 -0.356 0.937; H -0.238 0.450 -0.976; H 0.991 0.360 0.318; H 0.049 -1.092 -0.127; H -0.807 -0.072 2.015; H -1.094 1.469 1.167; H -3.139 -0.250 2.484; H -3.428 1.291 1.636; H -5.493 -0.135 1.622; H -4.593 -1.447 0.806; H -4.883 0.095 -0.042", "run_times": ["ωB97X-D3(BJ) relaxations of a neutral species, with its vibrations, and its single points in four functionals and with spin–orbit coupling, and its ions at that structure, its Hartree–Fock orbitals and its dipole in small fields, in PySCF (15 atoms): 299 s on 4 vCPUs (Intel Xeon).", "ωB97X-D3(BJ) single points of a neutral and its cation, with the neutral's Hartree–Fock orbitals and G0W0 levels, in PySCF (15 atoms): 38 s on 4 vCPUs (AMD EPYC)."]}